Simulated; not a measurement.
{"formula": "CaYCuTeSe2", "space_group": "Cmcm", "property": "doping limits", "method": {"name": "r²SCAN+rVV10 supercells of the charged native defects, at one k-point, corrected for their size, and set against HSE06's band edges", "program": "VASP 6.6.1, with our DFT code for the band edges and the permittivity, and pydefect 0.10.1 for the correction", "known_error": "Where two crystals' limits differed by 0.75 eV or more, the one with the lower value had reached the higher measured carrier density in 26 of 26 p-type pairs, mostly against three oxides, and 36 of 47 n-type ones, and in wide gaps the limits can be too hopeful by 0.7 eV or more."}, "notes": ["A limit is the Fermi level at which the first of these native defects costs nothing, and says nothing of whether a dopant dissolves or is shallow.", "The remaining notes are on the crystal's structure and ground state.", "r²SCAN+rVV10 puts Cu's and Ag's filled d levels too high, so such a compound's gap is typically 0.6 to 1.1 eV too narrow, and can close."], "structure": {"cell": {"a": 4.034, "b": 13.549, "c": 11.07}, "sites": [["Ca", "4c", 0, 0.2187, 0.25], ["Y", "4a", 0, 0, 0], ["Cu", "4c", 0, 0.5242, 0.25], ["Te", "4c", 0, 0.9013, 0.25], ["Se", "8f", 0, 0.3648, 0.5766]], "relaxed_in": "r²SCAN+rVV10", "starting_structure": "a calculated one from the Open Quantum Materials Database"}, "values": {"host_band_gap_eV": 1.47, "p_type_limit_above_valence_band_eV": 0.28, "n_type_limit_below_conduction_band_eV": 0.61, "growth_for_these_limits": "the best for each doping"}, "ground_state": {"method": "r²SCAN+rVV10", "program": "our DFT code", "energy_above_hull_meV_per_atom": 41, "magnetic_order": "none"}, "notes_on_the_results": {"notes": ["The limits are from vacancies of Ca, Y, Cu, Te and Se; interstitial Ca, Y, Cu, Te and Se; the antisites Se on Ca, Se on Y, Se on Cu, Te on Ca, Te on Y, Te on Cu, Ca on Se, Ca on Te, Ca on Cu, Y on Se, Y on Te, Y on Ca, Y on Cu, Cu on Se, Cu on Te, Ca on Y, Cu on Ca and Cu on Y. Net charges are in brackets, with any spin. With its electrons paired, each is taken at its usual charges, or, if it has none, at growing charges of both signs, up to one that is too great for it, and beyond 4 only as far as its ions' full charges lead. Unpaired electrons are tried where one of those states has a level for them. A listed state needn't be the defect's stable one anywhere in the gap, and at a high charge may include carriers that the host traps beside it. The supercell has 60 atoms, and its images lie 11.1 Å apart. There, at one mean-value k-point, away from Γ, VASP relaxed 156 defect structures with PBEsol, and then, with r²SCAN+rVV10, each defect's best at each charge that it held. A relaxation stops, often at its first step in the second functional, once it is predicted to gain under 4 meV more in the first or 8 meV in the second, and that gain is counted. One that runs out of steps may have up to 50 meV left. The size correction (after Kumagai and Oba) uses a static permittivity of 13.1 to 17.3 by axis.", "Aligned by the mean electrostatic potential, HSE06's valence-band top lies 0.36 eV below r²SCAN+rVV10's, and its conduction-band bottom 0.11 eV above r²SCAN+rVV10's, whose gap is 1.00 eV with the supercell's settings. These values leave out spin–orbit coupling, which narrows the ground state's gap by 0.07 eV. The chemical potentials are bounded by the crystal's competing phases, calculated in our DFT code with r²SCAN+rVV10 at 0 K. Any lower form of its own formula is ignored. These energies put the crystal 41 meV per atom above its competing phases of other formulas, so it is taken as level with them, which narrows the chemical potentials' range or fixes them.", "p-type limit: 0.28 eV, counted from the valence-band top into the gap. With the Fermi level there, Y on Ca (+) costs nothing. By HSE06's edges that is too near the edge to tell whether p-type doping is hindered. This is with chemical potentials, counted from the elements at 0 K, of −3.66 eV for Ca, −3.97 eV for Y, 0.00 eV for Cu, −0.19 eV for Te and −1.01 eV for Se, in equilibrium with elemental Cu, solid CaTe from the Materials Project, solid Cu₇Te₄ from OQMD, solid CaY₂Se₄ (structure by analogy) and solid CaSe from the Materials Project. The limit depends on how stable solid Cu₇Te₄ and solid CaY₂Se₄ really are, for which only a predicted structure was used.", "In that growth, with the Fermi level at the valence-band top, the formation energies, in the order in which the donors would pin it, are −0.28 eV for Y on Ca (+), 0.14 eV for interstitial Cu (+), 1.68 eV for interstitial Y (3+), 1.35 eV for interstitial Ca (2+), 1.88 eV for the Se vacancy (2+), 4.17 eV for Ca on Se (4+), 2.09 eV for the Te vacancy (2+), 5.40 eV for Y on Se (5+), 2.23 eV for Te on Ca (2+), 2.23 eV for Y on Cu (2+), 2.31 eV for interstitial Y (2+, spin 1/2), 4.69 eV for Y on Se (4+, spin 1/2), 3.83 eV for Ca on Se (3+, spin 1/2), 3.98 eV for Te on Cu (3+), 5.35 eV for Ca on Te (4+), 6.70 eV for Y on Te (5+), 4.03 eV for Y on Se (3+), 4.52 eV for Se on Cu (3+), 4.96 eV for Ca on Te (3+, spin 1/2), 5.08 eV for Y on Te (3+), 3.54 eV for Ca on Se (2+), 1.91 eV for Te on Ca (+, spin 1/2), 2.26 eV for Te on Y (+), 4.59 eV for Ca on Te (2+), 4.59 eV for Y on Se (2+, spin 1/2), 2.32 eV for Ca on Cu (+), 2.57 eV for Cu on Se (+), 2.65 eV for the Te vacancy (+, spin 1/2), 2.71 eV for Cu on Te (+), 5.61 eV for Y on Te (2+, spin 1/2), 3.88 eV for Se on Y (+), 5.64 eV for Y on Se (+, spin 1) and 6.55 eV for Y on Te (+, spin 1). Where a defect costs more at a greater charge, by these energies it never takes that charge with the Fermi level in the gap. Y on Ca (+) has 4 Se at 2.93 Å, 2 Te at 3.16 Å and 2 Cu at 3.25 Å, where Ca had 4 Se at 3.01 Å, 2 Te at 3.19 Å and 2 Cu at 3.32 Å.", "n-type limit: 0.61 eV, counted from the conduction-band bottom into the gap. With the Fermi level there, the Ca vacancy (2−) costs nothing. This is with chemical potentials, counted from the elements at 0 K, of −3.66 eV for Ca, −3.92 eV for Y, 0.00 eV for Cu, −0.19 eV for Te and −1.04 eV for Se, in equilibrium with elemental Cu, solid CaTe from the Materials Project, solid Cu₇Te₄ from OQMD, solid CaY₂Se₄ (structure by analogy) and solid Y₂Te₃ from the Materials Project. The limit depends on how stable solid Cu₇Te₄ really is, for which only a predicted structure was used.", "In that growth, with the Fermi level at the conduction-band bottom, the formation energies, in the order in which the acceptors would pin it, are −1.22 eV for the Ca vacancy (2−), −0.53 eV for the Cu vacancy (−), −0.39 eV for Ca on Y (−), −0.49 eV for the Y vacancy (3−), −0.15 eV for Cu on Ca (−), −0.04 eV for Cu on Y (2−), 0.32 eV for the Y vacancy (2−, spin 1/2), 1.14 eV for Se on Ca (4−), 0.90 eV for Te on Y (3−), 1.01 eV for Se on Y (3−), 1.02 eV for Te on Ca (3−, spin 1/2), 1.04 eV for Se on Ca (3−, spin 1/2), 1.46 eV for Te on Ca (4−), 0.95 eV for Te on Ca (2−), 1.19 eV for Se on Ca (2−), 1.53 eV for Te on Y (2−, spin 1/2), 1.82 eV for Se on Y (2−, spin 1/2), 2.40 eV for interstitial Se (2−), 1.36 eV for Cu on Y (−, spin 1/2), 2.92 eV for interstitial Te (2−), 1.54 eV for Te on Ca (−, spin 1/2), 2.10 eV for Se on Ca (−, spin 1/2), 2.22 eV for Te on Y (−), 2.36 eV for interstitial Te (−, spin 1/2), 2.79 eV for interstitial Se (−, spin 1/2), 3.11 eV for Se on Y (−), 3.65 eV for Cu on Te (−), 3.92 eV for Cu on Se (−), 7.13 eV for Y on Se (−) and 8.55 eV for Y on Te (−). Where a defect costs more at a greater charge, by these energies it never takes that charge with the Fermi level in the gap. Around the Ca vacancy (2−), its 4 nearest Se (at first 3.01 Å away) move about 0.05 Å outwards, its 2 nearest Te (at first 3.19 Å away) move by under 0.05 Å on average, and its 2 nearest Cu (at first 3.32 Å away) move by under 0.05 Å on average.", "Se on Ca (2+), Se on Ca (+), Se on Y (3+), Se on Y (2+), Se on Cu (+), Se on Cu (2+), Te on Ca (4+), Te on Ca (3+), Te on Y (3+), Te on Y (2+), Te on Cu (+), Te on Cu (2+), Y on Te (4+), Cu on Se (3+), Cu on Se (2+), Cu on Te (3+) and Cu on Te (2+) are left out, since each doesn't hold that charge here, and takes electrons from the valence band or from distant atoms. The Se vacancy (2−), the Se vacancy (−), the Te vacancy (2−), the Te vacancy (−), Se on Y (5−), Se on Y (4−), Te on Y (5−), Te on Y (4−), Ca on Se (2−), Ca on Se (−), Ca on Te (2−), Ca on Te (−), Y on Se (3−), Y on Se (2−), Y on Te (3−), Y on Te (2−), Cu on Se (3−), Cu on Se (2−), Cu on Te (3−) and Cu on Te (2−) are left out, since each doesn't hold that charge here, and gives electrons to the conduction band or to distant atoms. Whether a defect holds a charge was tested only in PBEsol or r²SCAN, so a state that is left out might be held with the Fermi level between r²SCAN's band edge and HSE06's. The p-type limit lies beyond r²SCAN's own band edge, so such a state could pin the Fermi level sooner. A hole or an electron in a wide orbital that is made of a band's own states is taken to move with that band's edge from r²SCAN to HSE06. The formation energies above include that change, which is 0.21 eV for Y on Te (−) and 0.36 eV for Cu on Y (−, spin 1/2)."]}, "run_times": {"this_property": ["Our DFT code, r²SCAN single point, 2 runs (12 atoms): 12 s (40 k-points) and 36 s (144 k-points) on 4 vCPUs (AMD EPYC).", "Our DFT code, r²SCAN single point with band energies, 2 runs (12 atoms, 40 k-points): 16 s (bands at 4 k-points) and 27 s (bands at 52 k-points) on 4 vCPUs (AMD EPYC).", "Our DFT code, HSE06 single point with band energies (12 atoms, 81 k-points, bands at 1 k-point): 2.6 min on 16 vCPUs (AMD EPYC).", "Our DFT code, r²SCAN single point with band energies (12 atoms, 96 k-points, bands at 4 k-points): 21 s on 4 vCPUs (Intel Xeon).", "Our DFT code, r²SCAN DFPT Γ-point phonons, permittivity and Born charges with their ground state (12 atoms, 96 k-points, further k-points of its own for the field's response): 2.7 min on 16 vCPUs (Intel Xeon).", "pydefect, finite-size charge corrections, 222 runs: 2 to 3 s each on 4 vCPUs, summing to 7.7 min.", "Its runs, timed or not, include those on the perfect crystal, and any on an element, but not those behind its hull of competing phases."]}}